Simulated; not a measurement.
{"property": "migration barrier of a dopant or an impurity", "host": "Sc2O3", "host_structure": "bixbyite", "guest": "Mn", "defect": "interstitial Mn", "charge": 3, "unpaired_electrons": 4, "choice_of_charge": "A rough first look in r²SCAN tried the charges +3, +2, +1 and 0. This one was taken as the lowest of those over part of the gap. It needn't be the stable one at a given Fermi level.", "definition": "The highest point of the lowest path that was found on which the guest can travel without end in at least one direction, counted from the defect's lowest form (a form is a relaxed local minimum), at a fixed charge and spin. As for diffusion in equilibrium, the path needn't pass through that form, though a guest that starts there has to get out of it first. The guest may take a host atom's site while that atom stays beside it (within 3.3 Å for the lowest form, unless the path has a lower one, and about 4.7 Å on the way, or 0.3 Å more in the larger cell). It leaves out the energy to form the defect, and any trapping at others.", "method": "Plane-wave PAW DFT in our DFT code, on the host's r²SCAN lattice, with the supercell fixed and all atoms free. Forms were relaxed from many starts and joined by climbing-image elastic bands, in r²SCAN at 420 eV, in 80 sites with one mean-value k-point. The search then went on from its low forms and hops in 320 sites with the Γ point. In all it took 226 relaxations and 132 bands in r²SCAN. r²SCAN's barrier is from single points on the deciding structures, at 520 eV with one mean-value k-point. HSE06's adds to each of those the change from r²SCAN to HSE06 in the 80-site cell, where both relaxed the forms and the bands. HSE06 had no search of its own. The number of unpaired electrons was held, and a path on which it changes could be lower. A charged cell has a uniform background, and no correction, which would nearly cancel in a barrier. There is no zero-point, thermal, spin–orbit or added dispersion term.", "known_errors": "Against measured barriers of interstitials, r²SCAN missed 13 in covalent semiconductors, mostly silicon, by 0.11 eV on average (at worst 0.75 too low); 5 of H, Li and He in TiO₂, SnO₂ and In₂O₃ by 0.42 eV on average (at worst 1.15 too low); and 10 loosely measured ones, most in nitrides, by 0.43 eV on average (at worst 1.15 too low). HSE06 did about as well. None was of a halogen or in HfO₂, ZrO₂ or Al₂O₃, and a measured barrier can include trapping or be along a harder direction. The search can miss a lower form or path. A second one, with other random starts and twice the effort, moved 3 of 97 barriers by over 0.1 eV. VASP, on the same structures, came within 0.02 eV of 18 r²SCAN barriers of closed-shell defects in hosts with a gap, on average, and 0.11 at worst.", "migration_barrier_eV": {"r2SCAN": 0.96, "HSE06": 0.93}, "r2SCAN_barrier_is_for_travel": "in all three dimensions", "directions": {"about": "These are r²SCAN's as relaxed, and those by extent count from form A. Directions and planes are in the conventional cell, and stand for their equivalents, which together may span more dimensions than one path does. All but the lowest had a lighter search, and so are upper bounds.", "r2SCAN_barriers_by_extent_of_travel_eV": {"in all three dimensions": 0.96}}, "path": {"about": "Structures and energies here are r²SCAN's as relaxed, before the final single points, and energies count from form A. A letter stands for all of a form's copies by symmetry, and a hop may be taken either way. Up to five of the lowest forms are listed, with those on the path. Other atoms than those named may lie well off their sites.", "forms": {"A": {"r2SCAN_energy_eV": 0.0, "is": "Mn between the sites. Nearest to the guest are 5 O at 1.91 to 2.10 Å and 1 O at 2.32 Å."}, "B": {"r2SCAN_energy_eV": 0.15, "is": "Mn between the sites. Nearest to the guest are 4 O at 1.93 Å and 2 O at 2.19 Å."}, "C": {"r2SCAN_energy_eV": 0.34, "is": "Mn 0.7 Å from a site of Sc, with a displaced Sc atom 2.7 Å from it. Nearest to the guest are 4 O at 1.85 to 1.98 Å."}, "D": {"r2SCAN_energy_eV": 0.64, "is": "Mn between the sites. Nearest to the guest are 5 O at 1.84 to 1.98 Å."}, "E": {"r2SCAN_energy_eV": 0.71, "is": "Mn 0.8 Å from a site of Sc, with a displaced Sc atom 2.7 Å from it. Nearest to the guest are 4 O at 1.84 to 2.04 Å."}}, "hops": [{"hop": 1, "between": ["A", "D"], "largest_moves": "Mn by 2.1 Å", "r2SCAN_energies_along_it_eV": [0.0, 0.23, 0.6, 0.66, 0.83, 0.96, 0.78, 0.64], "is_the_highest": true}, {"hop": 2, "between": ["D", "D"], "largest_moves": "Mn by 0.4 Å", "r2SCAN_energies_along_it_eV": [0.64, 0.72, 0.83, 0.72, 0.64]}], "a_sequence_of_hops_that_repeats": [1, 2, 1], "at_the_highest_saddle": "Nearest to the guest are 4 O at 1.80 to 1.95 Å."}, "other_spins_with_energies_over_this_lowest_form": [{"unpaired_electrons": 2, "lowest_form_eV": {"r2SCAN": 0.25, "HSE06": 0.41}, "top_of_its_path_eV": {"r2SCAN": 2.09, "HSE06": 2.31}}], "r2SCAN_as_relaxed_by_sites_in_the_supercell_eV": {"80": 1.0, "320": 0.96, "80, for the larger cell's form and saddle": 0.92}, "structures": {"about": "The cells are the host's r²SCAN ones. The atoms are those within 4.5 Å of the guest, in Å from it, as r²SCAN relaxed them. The saddle needn't lie beside the lowest form.", "space_group": "Ia-3 (206)", "conventional_cell_ang": [[9.835, 0.0, 0.0], [0.0, 9.835, 0.0], [0.0, 0.0, 9.835]], "supercell_ang": [[-9.835, 9.835, 9.835], [9.835, -9.835, 9.835], [9.835, 9.835, -9.835]], "lowest_form": ["Mn 0.00 0.00 0.00", "O 0.09 0.02 1.91", "O 0.10 -1.94 -0.05", "O 0.12 1.96 0.19", "O -0.15 0.06 -1.99", "O -2.10 0.01 -0.13", "O 2.30 -0.31 -0.10", "Sc -1.48 -1.55 1.48", "Sc -1.36 1.72 -1.40", "Sc 1.85 1.31 1.31", "Sc 1.47 -1.37 -1.73", "O 0.15 2.75 -2.43", "O -2.63 -0.31 2.56", "O 2.83 2.38 -0.15", "Sc -3.31 1.21 1.21", "O -0.24 -2.60 2.65", "O -2.53 -2.72 0.26", "O 2.47 0.09 -2.79", "O -2.59 2.73 -0.11", "Sc -1.20 -3.35 -1.27", "Sc 1.31 -1.29 3.31", "O 0.15 -2.64 -2.74", "O 2.80 0.05 2.62", "Sc 1.32 3.65 -0.93", "Sc -3.69 -1.27 -0.90", "Sc -1.23 0.86 3.72", "Sc 0.96 1.24 -3.69", "Sc -1.21 3.68 1.24", "Sc 3.77 0.85 -1.27", "Sc 0.94 -3.76 1.26", "O -2.11 2.35 2.58", "Sc -1.20 -1.29 -3.72", "O -2.56 -2.18 -2.40", "Sc 3.77 -1.28 1.21", "O 2.44 -2.64 2.14", "O 2.40 2.78 2.54", "O -2.54 2.34 -2.86"], "highest_saddle": ["Mn 0.00 0.00 0.00", "O -1.26 1.27 -0.16", "O 1.37 -1.20 -0.41", "O 0.80 0.96 1.41", "O -1.17 -1.26 -0.91", "O -1.39 -1.13 1.73", "Sc 0.02 -2.52 0.82", "Sc -0.37 -0.52 -2.65", "Sc -2.75 -0.18 0.37", "Sc 2.58 -0.28 1.08", "Sc -0.14 2.81 0.70", "O 1.24 -1.64 2.22", "O 1.01 0.99 -2.68", "Sc -0.10 -0.26 3.18", "O 3.45 0.70 -0.47", "O 1.16 3.32 -0.86", "O -1.68 0.88 -3.14", "Sc -2.28 2.34 -1.77", "O 1.05 -1.68 -3.33", "Sc 2.67 2.22 -1.75", "Sc 2.08 -2.75 -1.80", "O 0.88 -3.87 -0.38", "O -3.78 1.20 -0.83", "O -1.50 3.86 -0.48", "O -3.67 0.73 1.88", "O -1.40 3.37 2.24", "O 3.53 1.16 2.22", "O -4.04 -1.53 -0.40", "O 1.30 3.74 1.87", "O -1.05 -3.88 1.78", "Sc -2.95 -2.71 -1.82", "O -1.37 1.16 4.04", "Sc 2.07 2.30 3.18"]}, "warnings_in_any_run_including_those_set_aside": {"cutoff_below_recommended": "The cutoff of 420 eV is below the recommended 500 eV.", "changed_orbitals": "An atom's p, d or f electrons moved to other orbitals or atoms between two SCF runs.", "changed_spin": "The magnetic moment of an atom or the cell changed by 0.3 Bohr magnetons between two SCF runs.", "neb_electronic_states": "The barrier may be based on energies from two different electronic states.", "neb_end_point": "The last end point is at least 0.083 eV higher than another geometry on the same side of the energy maximum, so the barrier from this end point is underestimated."}, "run_times": ["a first look at one charge, with several r²SCAN relaxations side by side, in our DFT code (81 atoms): 531 s on 16 vCPUs (AMD EPYC).", "a stretch of the search, which is many r²SCAN relaxations and elastic bands, in our DFT code, 5 runs (81 atoms): 5,369 to 6,827 s each on 16 vCPUs (AMD EPYC).", "r²SCAN single point, in our DFT code, 8 runs (81 atoms): 12 to 51 s each on 16 vCPUs (AMD EPYC).", "a stretch of the search, which is many r²SCAN relaxations and elastic bands, in our DFT code, 3 runs (81 to 321 atoms): 3,525 to 7,209 s each on 32 vCPUs (AMD EPYC, Intel Xeon).", "r²SCAN single point, at the higher cutoff and on the finer mesh, in our DFT code, 7 runs (321 atoms): 280 to 736 s each on 16 vCPUs (AMD EPYC).", "relaxations in r²SCAN and then in HSE06, in our DFT code, 4 runs (81 atoms): 153 to 552 s each on 16 vCPUs (AMD EPYC).", "elastic bands in r²SCAN and then in HSE06, with their ends' relaxations, in our DFT code, 3 runs (81 atoms): 673 to 2,597 s each on 16 vCPUs (AMD EPYC).", "HSE06 single point, in our DFT code, 2 runs (81 atoms): 100 to 174 s each on 16 vCPUs (AMD EPYC)."]}